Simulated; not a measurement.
{"material": "YPt₃ on InGaAs₂(110)", "family": "metallic compounds on III–V and II–VI semiconductors", "design": {"semiconductor": "InGaAs2", "face": "(110)", "contact": "YPt3"}, "name": "YPt₃ on InGaAs₂(110)", "semiconductor": "InGaAs2", "semiconductor_face": "(110)", "contact": "YPt3", "contact_structure": "relaxed from COD 1537937", "contact_space_group": "Pm-3m", "spin": "none, so any magnetic order is left out", "terminating_element": null, "segregated_element": null, "method": "Periodic cells of alternating semiconductor and contact, each with two interfaces and its own orientation of the contact, which takes the strain. The learned potential PET-MAD chose each cell's endings and arrangement. Our DFT code then relaxed all but the semiconductor's middle in r²SCAN (PAW, 480 eV). A barrier joins r²SCAN's Fermi level to the bulk's HSE06 band edges through the electrostatic potential in that middle, with spin–orbit coupling in the valence edge. It and the interface energy are means of the cell's two interfaces. The interface energy is against the bulk semiconductor and the strained contact, whose strain energy is the learned potential's, at the chemical potentials given, which are in the middle of any range that is left free, and against the pure element for any added atoms. That with no reservoir has each cell at the potentials that favour it least, of those that the two crystals allow with the difference between the two mixed elements held as given. A relaxation has settled once its forces are under 0.12 eV/Å and the next step promises under 0.03 eV, or once they are under 0.35 eV/Å and two steps have gained under 0.03 eV.", "check_against_measurements": {"summary": "This method failed its comparison with measurements on such contacts. Against 47 published barriers of cleanly laid contacts on III–V crystals, nearly all pure metals and two on an antimony-covered face, it was 0.30 eV off (root mean square), and 0.19 eV too low on average. The difference between two contacts on one crystal was 0.22 eV off, which is worse than the 0.17 eV of predicting none, though the difference between two semiconductors under one metal did beat that. These compounds, the ordered alloys and interface energies are unchecked. So these values are this method's, and aren't known to be a real contact's.", "properties": {}}, "notes": ["arsenic's chemical potential is against its layers as r²SCAN relaxed them, which lie much further apart than in grey arsenic", "every interface is clean and at 0 K; the search lets the outer 3 to 4 Å of each crystal mix, which for a reactive metal can take up most or all of the contact, as that may be only 11 Å thick", "the search is short and can miss the lowest arrangement, and the barriers have no image lowering or band bending", "the k-mesh is shifted to leave out the zone's centre, so states at a band's very edge aren't sampled; a negative barrier means that the Fermi level lies in the band, and its size is rough", "VASP supplied the band edges' small steps from the k-mesh to the true extrema, and the spin–orbit shift", "the two mixed elements' chemical potentials differ as the energies of formation of InAs and GaAs do, or as nearly as the contact allows", "InGaAs₂ is an ordered crystal, which stands for the alloy with equal parts"], "caution": "Some of these results are doubtful; see the notes after them.", "electron_barrier_eV": 0.06, "hole_barrier_eV": 0.46, "hse06_band_gap_eV": 0.52, "interface_energy_J_per_m2": 0.21, "interface_energy_with_no_reservoir_J_per_m2": 0.98, "values_are": "means over the cells", "cells_without_a_result": 0, "barrier_standard_error_eV": 0.08, "barrier_standard_error_is": "from these cells' scatter", "chemical_potentials_against_the_elements_eV": {"In": -0.36, "Ga": -0.49, "As": -0.36, "Y": -2.14, "Pt": -0.71}, "cells": [{"contact_face": "(110)", "contact_strains_percent": [2.2, 1.4], "area_angstrom2": 49.2, "formula": "As23Ga11In10Pt23Y10", "electron_barrier_eV": 0.11, "hole_barrier_eV": 0.41, "interface_energy_J_per_m2": 0.05, "rough_electron_barriers_at_the_semiconductors_upper_and_lower_faces_from_the_field_in_its_middle_eV": [-0.03, 0.25], "k_mesh": [4, 4, 1], "largest_force_eV_per_angstrom": 0.039, "relaxation_settled": true, "thickest_mixed_layer_angstrom": 0.0, "contact_atoms": 33, "contact_atoms_over_3.6_angstrom_from_the_semiconductors": 19, "structure_from_the_learned_potential": {"lattice_angstrom": [[4.154, 5.92, 0.0], [-4.154, 5.92, 0.0], [0.086, -2.736, 35.456]], "species": ["Y", "Pt", "Y", "Pt", "Pt", "Pt", "Pt", "Pt", "Pt", "Y", "Y", "As", "Ga", "As", "As", "In", "In", "Ga", "Ga", "As", "As", "As", "In", "As", "In", "Ga", "As", "Ga", "As", "As", "In", "As", "In", "Ga", "As", "Ga", "As", "As", "In", "As", "In", "Ga", "As", "Ga", "As", "As", "As", "In", "In", "Ga", "Ga", "As", "As", "As", "As", "Y", "Y", "Pt", "Pt", "Pt", "Pt", "Y", "Y", "Pt", "Pt", "Pt", "Pt", "Pt", "Pt", "Pt", "Pt", "Y", "Y", "Pt", "Pt", "Pt", "Pt"], "cartesian_positions_angstrom": [[1.991, 8.017, -14.89], [-2.129, 5.069, -14.756], [-2.158, 8.008, -14.725], [1.991, 5.018, -14.752], [-0.105, 0.449, -13.451], [-0.067, 6.442, -13.386], [-0.079, 9.573, -13.392], [-0.081, 3.684, -13.356], [1.947, 8.039, -11.958], [-2.163, 5.111, -11.755], [1.985, 5.111, -11.713], [0.195, 1.983, -11.619], [-0.54, 8.002, -11.52], [-0.003, 10.633, -9.435], [0.003, 4.616, -9.419], [2.034, 8.786, -9.36], [-2.056, 8.763, -9.319], [0.022, 5.849, -7.303], [-0.003, 11.801, -7.292], [2.075, 7.255, -7.264], [-2.063, 7.226, -7.24], [0.0, 10.478, -5.193], [-2.077, 8.88, -5.193], [0.0, 4.557, -5.193], [-2.077, 2.96, -5.193], [-4.154, 5.92, -3.116], [-2.077, 7.283, -3.116], [0.0, 5.92, -3.116], [2.077, 7.283, -3.116], [0.0, 10.478, -1.038], [-2.077, 8.88, -1.038], [0.0, 4.557, -1.038], [-2.077, 2.96, -1.038], [-4.154, 5.92, 1.038], [-2.077, 7.283, 1.038], [0.0, 5.92, 1.038], [2.077, 7.283, 1.038], [0.0, 10.478, 3.116], [-2.077, 8.88, 3.116], [0.0, 4.557, 3.116], [-2.077, 2.96, 3.116], [-4.154, 5.92, 5.193], [-2.077, 7.283, 5.193], [0.0, 5.92, 5.193], [2.077, 7.283, 5.193], [0.033, 10.465, 7.276], [-0.04, 4.547, 7.276], [-2.082, 8.944, 7.209], [2.074, 8.823, 7.303], [0.063, 11.917, 9.274], [-0.072, 6.001, 9.273], [-2.082, 7.458, 9.327], [2.074, 7.251, 9.425], [-0.675, 5.261, 11.734], [-3.482, 5.26, 11.736], [-2.08, 8.308, 12.055], [2.073, 8.261, 12.073], [0.022, 0.94, 13.473], [-0.026, 6.859, 13.474], [-0.003, 9.624, 13.496], [-0.004, 3.705, 13.497], [2.076, 5.292, 14.832], [-2.079, 5.287, 14.895], [2.077, 8.21, 14.923], [-2.078, 8.278, 14.927], [0.003, 9.735, 16.33], [-0.004, 3.817, 16.331], [-0.0, 0.822, 16.331], [-0.003, 6.742, 16.327], [2.077, 5.278, 17.718], [-2.081, 5.278, 17.781], [-2.078, 8.239, 17.798], [2.081, 8.231, 17.798], [-0.005, 6.741, 19.192], [0.015, 0.83, 19.21], [0.011, 9.726, 19.186], [-0.004, 3.813, 19.198]]}, "structure_relaxed_in_r2scan": {"lattice_angstrom": [[4.154, 5.92, 0.0], [-4.154, 5.92, 0.0], [0.096, -2.725, 35.45]], "species": ["Y", "Pt", "Y", "Pt", "Pt", "Pt", "Pt", "Pt", "Pt", "Y", "Y", "As", "Ga", "As", "As", "In", "In", "Ga", "Ga", "As", "As", "As", "In", "As", "In", "Ga", "As", "Ga", "As", "As", "In", "As", "In", "Ga", "As", "Ga", "As", "As", "In", "As", "In", "Ga", "As", "Ga", "As", "As", "As", "In", "In", "Ga", "Ga", "As", "As", "As", "As", "Y", "Y", "Pt", "Pt", "Pt", "Pt", "Y", "Y", "Pt", "Pt", "Pt", "Pt", "Pt", "Pt", "Pt", "Pt", "Y", "Y", "Pt", "Pt", "Pt", "Pt"], "cartesian_positions_angstrom": [[1.975, 8.007, -14.907], [-2.144, 5.069, -14.737], [-2.161, 8.003, -14.758], [1.986, 5.0, -14.743], [-0.128, 0.466, -13.452], [-0.075, 6.429, -13.392], [-0.085, 9.558, -13.378], [-0.1, 3.64, -13.352], [1.933, 8.005, -11.97], [-2.171, 5.083, -11.753], [1.981, 5.084, -11.717], [0.186, 1.953, -11.577], [-0.538, 7.971, -11.5], [0.012, 10.675, -9.437], [0.014, 4.63, -9.432], [2.035, 8.782, -9.374], [-2.017, 8.757, -9.327], [0.026, 5.855, -7.304], [-0.004, 11.819, -7.286], [2.074, 7.268, -7.256], [-2.054, 7.234, -7.233], [0.0, 10.478, -5.193], [-2.077, 8.88, -5.193], [0.0, 4.557, -5.193], [-2.077, 2.96, -5.193], [-4.154, 5.92, -3.116], [-2.077, 7.283, -3.116], [0.0, 5.92, -3.116], [2.077, 7.283, -3.116], [0.0, 10.478, -1.038], [-2.077, 8.88, -1.038], [0.0, 4.557, -1.038], [-2.077, 2.96, -1.038], [-4.154, 5.92, 1.038], [-2.077, 7.283, 1.038], [0.0, 5.92, 1.038], [2.077, 7.283, 1.038], [0.0, 10.478, 3.116], [-2.077, 8.88, 3.116], [0.0, 4.557, 3.116], [-2.077, 2.96, 3.116], [-4.154, 5.92, 5.193], [-2.077, 7.283, 5.193], [0.0, 5.92, 5.193], [2.077, 7.283, 5.193], [0.04, 10.466, 7.26], [-0.044, 4.546, 7.26], [-2.079, 8.949, 7.206], [2.075, 8.81, 7.319], [0.077, 11.92, 9.269], [-0.084, 5.997, 9.271], [-2.08, 7.466, 9.32], [2.073, 7.228, 9.431], [-0.669, 5.244, 11.709], [-3.488, 5.243, 11.707], [-2.077, 8.31, 12.053], [2.076, 8.269, 12.071], [-0.001, 0.908, 13.44], [-0.005, 6.83, 13.442], [-0.026, 9.649, 13.486], [0.021, 3.726, 13.486], [2.074, 5.293, 14.88], [-2.081, 5.29, 14.911], [2.074, 8.198, 14.906], [-2.082, 8.286, 14.911], [0.009, 9.725, 16.323], [-0.018, 3.808, 16.32], [0.011, 0.839, 16.325], [-0.017, 6.765, 16.317], [2.075, 5.283, 17.72], [-2.08, 5.284, 17.781], [-2.078, 8.246, 17.789], [2.079, 8.234, 17.786], [-0.007, 6.763, 19.21], [0.02, 0.845, 19.229], [0.021, 9.718, 19.2], [-0.01, 3.798, 19.205]]}}, {"contact_face": "(110)", "contact_strains_percent": [2.2, 1.4], "area_angstrom2": 73.8, "formula": "As33Ga19In18Pt39Y15", "electron_barrier_eV": -0.1, "hole_barrier_eV": 0.62, "interface_energy_J_per_m2": 0.19, "k_mesh": [4, 4, 1], "largest_force_eV_per_angstrom": 0.05, "relaxation_settled": true, "thickest_mixed_layer_angstrom": 0.6, "contact_atoms": 54, "contact_atoms_over_3.6_angstrom_from_the_semiconductors": 30, "structure_from_the_learned_potential": {"lattice_angstrom": [[4.154, 5.92, 0.0], [-8.308, 5.92, 0.0], [-1.396, -1.994, 37.494]], "species": ["Y", "Pt", "Pt", "Pt", "Y", "Y", "Pt", "Pt", "Pt", "Pt", "Pt", "Pt", "Pt", "Y", "Y", "Y", "Ga", "Ga", "Pt", "Pt", "As", "In", "As", "As", "In", "In", "Ga", "Ga", "Ga", "As", "As", "As", "As", "In", "As", "In", "As", "In", "Ga", "As", "Ga", "As", "Ga", "As", "As", "In", "As", "In", "As", "In", "Ga", "As", "Ga", "As", "Ga", "As", "As", "In", "As", "In", "As", "In", "Ga", "As", "Ga", "As", "Ga", "As", "As", "As", "As", "In", "In", "In", "Ga", "Ga", "Ga", "As", "As", "As", "In", "As", "As", "In", "As", "In", "Pt", "Pt", "Ga", "Ga", "Y", "Y", "Y", "Pt", "Pt", "Pt", "Pt", "Pt", "Pt", "Pt", "Y", "Y", "Pt", "Pt", "Pt", "Y", "Pt", "Pt", "Pt", "Pt", "Pt", "Pt", "Pt", "Pt", "Pt", "Y", "Y", "Y", "Pt", "Pt", "Pt", "Pt", "Pt", "Pt"], "cartesian_positions_angstrom": [[-1.997, 7.811, -14.947], [-3.309, 2.86, -14.856], [-4.812, 6.775, -14.875], [2.141, 4.838, -14.745], [-0.583, 3.84, -14.68], [-7.566, 5.789, -14.738], [-5.278, 4.37, -13.602], [-4.289, 9.116, -13.516], [-2.736, 5.373, -13.484], [0.182, 6.413, -13.435], [-1.352, 1.36, -13.305], [1.448, 2.329, -13.245], [-2.058, 7.775, -11.986], [-3.475, 2.946, -11.938], [2.166, 4.868, -11.823], [-4.756, 6.645, -11.85], [-2.835, 10.158, -11.878], [-1.158, 5.544, -11.524], [-0.551, 3.096, -11.392], [-7.743, 6.477, -11.3], [-4.141, 10.619, -9.51], [-6.582, 8.368, -9.633], [0.283, 4.847, -9.438], [-4.141, 4.632, -9.43], [-2.032, 8.738, -9.474], [-1.924, 3.187, -9.099], [-4.165, 5.86, -7.293], [-4.108, 11.782, -7.292], [-0.03, 5.988, -7.197], [-2.121, 7.293, -7.297], [-6.221, 7.269, -7.27], [2.132, 7.267, -7.267], [-4.154, 4.557, -5.193], [-2.077, 8.88, -5.193], [-4.154, 10.478, -5.193], [-6.231, 8.88, -5.193], [0.0, 4.557, -5.193], [-2.077, 2.96, -5.193], [-4.154, 5.92, -3.116], [-2.077, 7.283, -3.116], [-8.308, 5.92, -3.116], [-6.231, 7.283, -3.116], [0.0, 5.92, -3.116], [2.077, 7.283, -3.116], [-4.154, 4.557, -1.038], [-2.077, 8.88, -1.038], [-4.154, 10.478, -1.038], [-6.231, 8.88, -1.038], [0.0, 4.557, -1.038], [-2.077, 2.96, -1.038], [-4.154, 5.92, 1.038], [-2.077, 7.283, 1.038], [-8.308, 5.92, 1.038], [-6.231, 7.283, 1.038], [0.0, 5.92, 1.038], [2.077, 7.283, 1.038], [-4.154, 4.557, 3.116], [-2.077, 8.88, 3.116], [-4.154, 10.478, 3.116], [-6.231, 8.88, 3.116], [0.0, 4.557, 3.116], [-2.077, 2.96, 3.116], [-4.154, 5.92, 5.193], [-2.077, 7.283, 5.193], [-8.308, 5.92, 5.193], [-6.231, 7.283, 5.193], [0.0, 5.92, 5.193], [2.077, 7.283, 5.193], [-4.151, 10.475, 7.267], [-0.01, 4.544, 7.267], [-4.16, 4.548, 7.285], [-6.236, 8.89, 7.24], [-2.089, 2.956, 7.267], [-2.075, 8.878, 7.272], [-4.186, 11.91, 9.273], [-0.019, 5.849, 9.369], [-4.12, 5.866, 9.376], [-6.184, 7.277, 9.33], [-2.072, 7.262, 9.346], [2.023, 7.284, 9.367], [-6.084, 9.118, 11.164], [-0.0, 4.619, 11.502], [-3.879, 10.771, 11.517], [-2.038, 2.802, 11.548], [-4.157, 4.701, 11.589], [-2.439, 8.375, 11.707], [-3.606, 6.49, 13.375], [-4.722, 9.023, 13.466], [2.982, 5.546, 13.62], [-2.856, 4.236, 13.924], [-0.614, 6.63, 13.913], [-6.157, 4.874, 13.902], [0.669, 2.928, 14.013], [-2.078, 1.853, 14.061], [-2.724, 8.258, 15.314], [-5.527, 7.289, 15.386], [-8.14, 6.401, 15.538], [1.403, 5.355, 15.576], [-0.146, 9.104, 15.567], [-1.139, 4.35, 15.651], [-4.755, 9.754, 16.797], [-3.43, 5.78, 16.761], [-6.184, 4.824, 16.82], [-0.674, 6.76, 16.922], [0.825, 2.853, 16.949], [-2.011, 1.866, 17.024], [0.062, 0.358, 18.387], [-1.348, 4.313, 18.411], [-2.724, 8.254, 18.261], [1.495, 5.294, 18.412], [-4.104, 3.342, 18.356], [-5.457, 7.28, 18.293], [-1.997, 1.831, 19.892], [-3.406, 5.8, 19.683], [-4.78, 9.736, 19.776], [-0.623, 6.777, 19.782], [-6.175, 4.813, 19.743], [0.761, 2.824, 19.824], [1.478, 5.297, 21.274], [-4.057, 3.328, 21.187], [-5.477, 7.281, 21.169], [-1.309, 4.296, 21.234], [-2.744, 8.266, 21.116], [0.054, 0.354, 21.288]]}, "structure_relaxed_in_r2scan": {"lattice_angstrom": [[4.154, 5.92, 0.0], [-8.308, 5.92, 0.0], [-1.408, -1.981, 37.475]], "species": ["Y", "Pt", "Pt", "Pt", "Y", "Y", "Pt", "Pt", "Pt", "Pt", "Pt", "Pt", "Pt", "Y", "Y", "Y", "Ga", "Ga", "Pt", "Pt", "As", "In", "As", "As", "In", "In", "Ga", "Ga", "Ga", "As", "As", "As", "As", "In", "As", "In", "As", "In", "Ga", "As", "Ga", "As", "Ga", "As", "As", "In", "As", "In", "As", "In", "Ga", "As", "Ga", "As", "Ga", "As", "As", "In", "As", "In", "As", "In", "Ga", "As", "Ga", "As", "Ga", "As", "As", "As", "As", "In", "In", "In", "Ga", "Ga", "Ga", "As", "As", "As", "In", "As", "As", "In", "As", "In", "Pt", "Pt", "Ga", "Ga", "Y", "Y", "Y", "Pt", "Pt", "Pt", "Pt", "Pt", "Pt", "Pt", "Y", "Y", "Pt", "Pt", "Pt", "Y", "Pt", "Pt", "Pt", "Pt", "Pt", "Pt", "Pt", "Pt", "Pt", "Y", "Y", "Y", "Pt", "Pt", "Pt", "Pt", "Pt", "Pt"], "cartesian_positions_angstrom": [[-1.994, 7.793, -14.949], [-3.303, 2.838, -14.842], [-4.788, 6.746, -14.85], [2.152, 4.829, -14.741], [-0.576, 3.815, -14.713], [-7.55, 5.772, -14.779], [-5.248, 4.349, -13.595], [-4.312, 9.088, -13.524], [-2.688, 5.368, -13.449], [0.19, 6.399, -13.455], [-1.318, 1.332, -13.298], [1.42, 2.3, -13.215], [-2.048, 7.785, -11.987], [-3.474, 2.916, -11.952], [2.179, 4.856, -11.852], [-4.742, 6.639, -11.86], [-2.857, 10.16, -11.921], [-1.077, 5.578, -11.502], [-0.59, 3.096, -11.426], [-7.784, 6.462, -11.292], [-4.152, 10.612, -9.488], [-6.494, 8.372, -9.658], [0.281, 4.784, -9.42], [-4.165, 4.639, -9.411], [-2.055, 8.766, -9.479], [-1.936, 3.195, -9.101], [-4.17, 5.868, -7.287], [-4.107, 11.795, -7.297], [-0.039, 6.003, -7.209], [-2.127, 7.301, -7.294], [-6.224, 7.281, -7.261], [2.117, 7.272, -7.265], [-4.154, 4.557, -5.193], [-2.077, 8.88, -5.193], [-4.154, 10.478, -5.193], [-6.231, 8.88, -5.193], [0.0, 4.557, -5.193], [-2.077, 2.96, -5.193], [-4.154, 5.92, -3.116], [-2.077, 7.283, -3.116], [-8.308, 5.92, -3.116], [-6.231, 7.283, -3.116], [0.0, 5.92, -3.116], [2.077, 7.283, -3.116], [-4.154, 4.557, -1.038], [-2.077, 8.88, -1.038], [-4.154, 10.478, -1.038], [-6.231, 8.88, -1.038], [0.0, 4.557, -1.038], [-2.077, 2.96, -1.038], [-4.154, 5.92, 1.038], [-2.077, 7.283, 1.038], [-8.308, 5.92, 1.038], [-6.231, 7.283, 1.038], [0.0, 5.92, 1.038], [2.077, 7.283, 1.038], [-4.154, 4.557, 3.116], [-2.077, 8.88, 3.116], [-4.154, 10.478, 3.116], [-6.231, 8.88, 3.116], [0.0, 4.557, 3.116], [-2.077, 2.96, 3.116], [-4.154, 5.92, 5.193], [-2.077, 7.283, 5.193], [-8.308, 5.92, 5.193], [-6.231, 7.283, 5.193], [0.0, 5.92, 5.193], [2.077, 7.283, 5.193], [-4.155, 10.491, 7.266], [-0.018, 4.551, 7.25], [-4.164, 4.56, 7.27], [-6.24, 8.896, 7.253], [-2.096, 2.952, 7.282], [-2.082, 8.884, 7.279], [-4.197, 11.926, 9.289], [-0.034, 5.854, 9.351], [-4.12, 5.88, 9.372], [-6.199, 7.284, 9.331], [-2.081, 7.279, 9.341], [2.012, 7.287, 9.37], [-6.104, 9.115, 11.181], [-0.032, 4.63, 11.477], [-3.885, 10.705, 11.501], [-2.072, 2.834, 11.551], [-4.175, 4.69, 11.561], [-2.35, 8.38, 11.741], [-3.654, 6.474, 13.367], [-4.772, 9.029, 13.507], [3.056, 5.584, 13.598], [-2.892, 4.241, 13.964], [-0.605, 6.63, 13.921], [-6.151, 4.877, 13.931], [0.659, 2.896, 14.032], [-2.074, 1.865, 14.065], [-2.76, 8.243, 15.286], [-5.496, 7.274, 15.388], [-8.142, 6.388, 15.564], [1.44, 5.351, 15.536], [-0.177, 9.084, 15.577], [-1.127, 4.328, 15.639], [-4.756, 9.736, 16.834], [-3.42, 5.772, 16.804], [-6.181, 4.825, 16.82], [-0.655, 6.735, 16.896], [0.824, 2.837, 16.933], [-2.018, 1.853, 17.03], [0.063, 0.34, 18.385], [-1.353, 4.305, 18.396], [-2.686, 8.25, 18.232], [1.481, 5.269, 18.378], [-4.102, 3.344, 18.355], [-5.457, 7.267, 18.285], [-1.99, 1.811, 19.883], [-3.401, 5.799, 19.682], [-4.779, 9.736, 19.764], [-0.614, 6.769, 19.769], [-6.169, 4.806, 19.746], [0.76, 2.818, 19.808], [1.466, 5.286, 21.268], [-4.064, 3.303, 21.202], [-5.474, 7.286, 21.161], [-1.311, 4.283, 21.218], [-2.738, 8.26, 21.107], [0.08, 0.357, 21.313]]}}, {"contact_face": "(100)", "contact_strains_percent": [1.4, -3.6], "area_angstrom2": 98.4, "formula": "As49Ga23In24Pt60Y24", "electron_barrier_eV": 0.16, "hole_barrier_eV": 0.36, "interface_energy_J_per_m2": 0.4, "k_mesh": [4, 2, 1], "largest_force_eV_per_angstrom": 0.088, "relaxation_settled": true, "thickest_mixed_layer_angstrom": 0.0, "contact_atoms": 84, "contact_atoms_over_3.6_angstrom_from_the_semiconductors": 61, "structure_from_the_learned_potential": {"lattice_angstrom": [[8.308, 0.0, 0.0], [0.0, 11.84, 0.0], [-0.415, -3.542, 40.215]], "species": ["Pt", "Pt", "Pt", "Pt", "Pt", "Pt", "Pt", "Pt", "Pt", "Pt", "Pt", "Pt", "Pt", "Pt", "Pt", "Pt", "Pt", "Pt", "Y", "Y", "Y", "Y", "Y", "Y", "As", "As", "As", "Ga", "Ga", "Ga", "As", "As", "As", "As", "In", "In", "In", "In", "Ga", "Ga", "Ga", "Ga", "As", "As", "As", "As", "As", "In", "As", "In", "As", "In", "As", "In", "Ga", "As", "Ga", "As", "Ga", "As", "Ga", "As", "As", "In", "As", "In", "As", "In", "As", "In", "Ga", "As", "Ga", "As", "Ga", "As", "Ga", "As", "As", "In", "As", "In", "As", "In", "As", "In", "Ga", "As", "Ga", "As", "Ga", "As", "Ga", "As", "As", "As", "As", "As", "In", "In", "In", "In", "Ga", "Ga", "As", "As", "Ga", "Ga", "As", "As", "As", "As", "As", "As", "In", "In", "In", "In", "As", "As", "Y", "Y", "Y", "Y", "Y", "Y", "Pt", "Pt", "Pt", "Pt", "Pt", "Pt", "Pt", "Pt", "Pt", "Pt", "Pt", "Pt", "Pt", "Pt", "Pt", "Pt", "Pt", "Pt", "Pt", "Pt", "Pt", "Pt", "Pt", "Pt", "Y", "Y", "Y", "Y", "Y", "Y", "Pt", "Pt", "Pt", "Pt", "Pt", "Pt", "Pt", "Pt", "Pt", "Pt", "Pt", "Pt", "Pt", "Pt", "Pt", "Pt", "Pt", "Pt", "Y", "Y", "Y", "Y", "Y", "Y"], "cartesian_positions_angstrom": [[6.64, 6.502, -15.456], [2.48, 6.508, -15.447], [6.651, 2.566, -15.424], [2.482, 2.528, -15.377], [6.659, 10.489, -15.416], [4.55, 4.524, -15.394], [2.489, 10.472, -15.411], [0.409, 4.51, -15.371], [4.56, 8.522, -15.4], [0.414, 8.536, -15.392], [4.566, 0.586, -15.361], [0.442, 0.566, -15.32], [6.664, 8.552, -13.557], [2.444, 8.558, -13.528], [6.709, 0.601, -13.504], [6.646, 4.516, -13.464], [2.476, 4.524, -13.458], [2.481, 0.521, -13.388], [4.564, 6.54, -13.227], [0.408, 6.522, -13.19], [4.555, 2.592, -13.155], [0.446, 2.569, -13.073], [4.597, 10.445, -13.08], [0.396, 10.486, -12.8], [6.658, 7.655, -11.326], [2.556, 7.644, -11.301], [5.941, 0.726, -11.238], [6.55, 5.155, -11.13], [2.47, 5.149, -11.126], [3.23, 0.584, -11.064], [8.296, 10.726, -9.537], [0.158, 4.474, -9.526], [4.336, 4.584, -9.453], [3.921, 10.615, -9.324], [2.355, 2.581, -9.48], [6.375, 2.632, -9.442], [6.187, 9.193, -9.272], [1.875, 8.982, -9.149], [-0.003, 5.858, -7.327], [8.315, 11.794, -7.315], [4.211, 5.918, -7.303], [4.111, 11.857, -7.224], [6.251, 7.33, -7.349], [2.077, 7.207, -7.261], [6.229, 1.314, -7.21], [2.052, 1.368, -7.198], [0.0, 10.478, -5.193], [6.231, 8.88, -5.193], [0.0, 4.557, -5.193], [6.231, 2.96, -5.193], [4.154, 10.478, -5.193], [2.077, 8.88, -5.193], [4.154, 4.557, -5.193], [2.077, 2.96, -5.193], [0.0, 0.0, -3.116], [6.231, 7.283, -3.116], [0.0, 5.92, -3.116], [6.231, 1.363, -3.116], [4.154, 0.0, -3.116], [2.077, 7.283, -3.116], [4.154, 5.92, -3.116], [2.077, 1.363, -3.116], [0.0, 10.478, -1.038], [6.231, 8.88, -1.038], [0.0, 4.557, -1.038], [6.231, 2.96, -1.038], [4.154, 10.478, -1.038], [2.077, 8.88, -1.038], [4.154, 4.557, -1.038], [2.077, 2.96, -1.038], [0.0, 0.0, 1.038], [6.231, 7.283, 1.038], [0.0, 5.92, 1.038], [6.231, 1.363, 1.038], [4.154, 0.0, 1.038], [2.077, 7.283, 1.038], [4.154, 5.92, 1.038], [2.077, 1.363, 1.038], [0.0, 10.478, 3.116], [6.231, 8.88, 3.116], [0.0, 4.557, 3.116], [6.231, 2.96, 3.116], [4.154, 10.478, 3.116], [2.077, 8.88, 3.116], [4.154, 4.557, 3.116], [2.077, 2.96, 3.116], [0.0, 0.0, 5.193], [6.231, 7.283, 5.193], [0.0, 5.92, 5.193], [6.231, 1.363, 5.193], [4.154, 0.0, 5.193], [2.077, 7.283, 5.193], [4.154, 5.92, 5.193], [2.077, 1.363, 5.193], [-0.0, 10.342, 7.13], [4.154, 10.342, 7.13], [8.305, 4.614, 7.284], [4.151, 4.615, 7.284], [2.072, 3.026, 7.276], [6.226, 3.026, 7.276], [2.076, 8.763, 7.356], [6.23, 8.763, 7.356], [-0.001, 11.794, 9.039], [4.153, 11.794, 9.039], [6.231, 1.309, 9.293], [2.077, 1.309, 9.293], [8.305, 5.898, 9.405], [4.15, 5.898, 9.405], [2.073, 7.307, 9.594], [6.227, 7.307, 9.593], [0.003, 4.092, 11.203], [4.157, 4.092, 11.203], [-0.002, 10.664, 11.212], [4.152, 10.664, 11.212], [2.075, 8.917, 11.794], [6.229, 8.917, 11.794], [2.08, 0.839, 11.892], [6.234, 0.839, 11.892], [2.079, 5.185, 12.278], [6.234, 5.185, 12.278], [4.147, 3.018, 14.12], [8.301, 3.018, 14.12], [4.147, 10.859, 14.144], [-0.007, 10.859, 14.144], [4.146, 6.928, 14.247], [-0.009, 6.928, 14.247], [2.069, 8.876, 14.449], [6.223, 8.876, 14.448], [2.07, 1.044, 14.456], [6.224, 1.044, 14.456], [6.224, 4.938, 14.634], [2.07, 4.938, 14.634], [-0.003, 1.01, 16.381], [4.151, 1.01, 16.381], [-0.004, 8.904, 16.404], [4.15, 8.904, 16.404], [2.072, 10.875, 16.416], [6.227, 10.875, 16.416], [4.15, 4.936, 16.474], [-0.004, 4.936, 16.475], [2.072, 2.943, 16.481], [6.227, 2.943, 16.481], [2.072, 6.945, 16.493], [6.227, 6.946, 16.492], [6.227, 8.91, 18.556], [6.226, 4.943, 18.577], [6.226, 0.994, 18.557], [2.071, 8.911, 18.557], [2.072, 4.942, 18.577], [2.072, 0.995, 18.558], [4.149, 6.933, 18.551], [4.149, 2.955, 18.554], [4.149, 10.876, 18.508], [-0.005, 6.933, 18.552], [-0.006, 2.954, 18.555], [-0.005, 10.877, 18.509], [4.15, 8.913, 20.621], [4.151, 4.948, 20.63], [4.149, 0.984, 20.632], [-0.003, 8.913, 20.624], [-0.005, 4.947, 20.632], [-0.004, 0.984, 20.637], [6.227, 6.927, 20.629], [6.227, 2.967, 20.636], [6.227, 10.869, 20.624], [2.074, 6.928, 20.628], [2.071, 2.968, 20.635], [2.073, 10.869, 20.626], [6.231, 8.894, 22.692], [6.228, 4.96, 22.695], [6.225, 0.987, 22.691], [2.072, 8.888, 22.706], [2.072, 4.955, 22.689], [2.067, 0.989, 22.701], [4.151, 6.932, 22.708], [4.147, 2.97, 22.716], [4.143, 10.854, 22.73], [-0.001, 6.933, 22.705], [-0.007, 2.972, 22.724], [0.002, 10.848, 22.737]]}, "structure_relaxed_in_r2scan": {"lattice_angstrom": [[8.308, 0.0, 0.0], [0.0, 11.84, 0.0], [-0.416, -3.531, 40.207]], "species": ["Pt", "Pt", "Pt", "Pt", "Pt", "Pt", "Pt", "Pt", "Pt", "Pt", "Pt", "Pt", "Pt", "Pt", "Pt", "Pt", "Pt", "Pt", "Y", "Y", "Y", "Y", "Y", "Y", "As", "As", "As", "Ga", "Ga", "Ga", "As", "As", "As", "As", "In", "In", "In", "In", "Ga", "Ga", "Ga", "Ga", "As", "As", "As", "As", "As", "In", "As", "In", "As", "In", "As", "In", "Ga", "As", "Ga", "As", "Ga", "As", "Ga", "As", "As", "In", "As", "In", "As", "In", "As", "In", "Ga", "As", "Ga", "As", "Ga", "As", "Ga", "As", "As", "In", "As", "In", "As", "In", "As", "In", "Ga", "As", "Ga", "As", "Ga", "As", "Ga", "As", "As", "As", "As", "As", "In", "In", "In", "In", "Ga", "Ga", "As", "As", "Ga", "Ga", "As", "As", "As", "As", "As", "As", "In", "In", "In", "In", "As", "As", "Y", "Y", "Y", "Y", "Y", "Y", "Pt", "Pt", "Pt", "Pt", "Pt", "Pt", "Pt", "Pt", "Pt", "Pt", "Pt", "Pt", "Pt", "Pt", "Pt", "Pt", "Pt", "Pt", "Pt", "Pt", "Pt", "Pt", "Pt", "Pt", "Y", "Y", "Y", "Y", "Y", "Y", "Pt", "Pt", "Pt", "Pt", "Pt", "Pt", "Pt", "Pt", "Pt", "Pt", "Pt", "Pt", "Pt", "Pt", "Pt", "Pt", "Pt", "Pt", "Y", "Y", "Y", "Y", "Y", "Y"], "cartesian_positions_angstrom": [[6.647, 6.505, -15.455], [2.486, 6.51, -15.442], [6.65, 2.544, -15.423], [2.471, 2.527, -15.393], [6.658, 10.481, -15.416], [4.556, 4.523, -15.394], [2.482, 10.464, -15.418], [0.407, 4.508, -15.363], [4.564, 8.507, -15.413], [0.414, 8.53, -15.392], [4.559, 0.575, -15.368], [0.434, 0.56, -15.311], [6.663, 8.551, -13.532], [2.435, 8.559, -13.508], [6.694, 0.592, -13.488], [6.652, 4.498, -13.467], [2.475, 4.52, -13.463], [2.468, 0.527, -13.399], [4.574, 6.524, -13.274], [0.409, 6.512, -13.236], [4.531, 2.589, -13.216], [0.442, 2.564, -13.113], [4.577, 10.438, -13.17], [0.4, 10.487, -12.864], [6.664, 7.661, -11.314], [2.625, 7.647, -11.298], [5.924, 0.798, -11.238], [6.58, 5.172, -11.152], [2.518, 5.171, -11.148], [3.241, 0.603, -11.079], [8.282, 10.72, -9.528], [0.163, 4.497, -9.506], [4.33, 4.589, -9.444], [3.92, 10.625, -9.35], [2.35, 2.593, -9.494], [6.391, 2.67, -9.421], [6.172, 9.186, -9.261], [1.865, 8.971, -9.17], [-0.007, 5.865, -7.324], [8.309, 11.796, -7.308], [4.198, 5.913, -7.304], [4.095, 11.854, -7.234], [6.242, 7.327, -7.336], [2.074, 7.22, -7.258], [6.219, 1.309, -7.212], [2.038, 1.366, -7.202], [0.0, 10.478, -5.193], [6.231, 8.88, -5.193], [0.0, 4.557, -5.193], [6.231, 2.96, -5.193], [4.154, 10.478, -5.193], [2.077, 8.88, -5.193], [4.154, 4.557, -5.193], [2.077, 2.96, -5.193], [0.0, 0.0, -3.116], [6.231, 7.283, -3.116], [0.0, 5.92, -3.116], [6.231, 1.363, -3.116], [4.154, 0.0, -3.116], [2.077, 7.283, -3.116], [4.154, 5.92, -3.116], [2.077, 1.363, -3.116], [0.0, 10.478, -1.038], [6.231, 8.88, -1.038], [0.0, 4.557, -1.038], [6.231, 2.96, -1.038], [4.154, 10.478, -1.038], [2.077, 8.88, -1.038], [4.154, 4.557, -1.038], [2.077, 2.96, -1.038], [0.0, 0.0, 1.038], [6.231, 7.283, 1.038], [0.0, 5.92, 1.038], [6.231, 1.363, 1.038], [4.154, 0.0, 1.038], [2.077, 7.283, 1.038], [4.154, 5.92, 1.038], [2.077, 1.363, 1.038], [0.0, 10.478, 3.116], [6.231, 8.88, 3.116], [0.0, 4.557, 3.116], [6.231, 2.96, 3.116], [4.154, 10.478, 3.116], [2.077, 8.88, 3.116], [4.154, 4.557, 3.116], [2.077, 2.96, 3.116], [0.0, 0.0, 5.193], [6.231, 7.283, 5.193], [0.0, 5.92, 5.193], [6.231, 1.363, 5.193], [4.154, 0.0, 5.193], [2.077, 7.283, 5.193], [4.154, 5.92, 5.193], [2.077, 1.363, 5.193], [-0.001, 10.325, 7.121], [4.153, 10.325, 7.12], [8.306, 4.622, 7.276], [4.152, 4.622, 7.276], [2.075, 3.031, 7.282], [6.229, 3.031, 7.282], [2.076, 8.75, 7.375], [6.23, 8.75, 7.375], [-0.002, 11.795, 9.023], [4.152, 11.795, 9.023], [6.229, 1.297, 9.273], [2.075, 1.297, 9.274], [8.305, 5.874, 9.428], [4.151, 5.874, 9.427], [2.074, 7.303, 9.618], [6.228, 7.303, 9.618], [-0.001, 3.984, 11.17], [4.152, 3.984, 11.169], [-0.004, 10.661, 11.189], [4.151, 10.662, 11.189], [2.073, 8.953, 11.814], [6.226, 8.952, 11.814], [2.073, 0.867, 11.9], [6.226, 0.866, 11.9], [2.075, 5.186, 12.267], [6.228, 5.188, 12.266], [4.147, 3.008, 14.171], [8.304, 3.008, 14.169], [4.15, 10.876, 14.178], [-0.006, 10.876, 14.177], [4.148, 6.946, 14.339], [-0.006, 6.946, 14.339], [2.071, 8.89, 14.45], [6.226, 8.889, 14.451], [2.071, 1.035, 14.468], [6.226, 1.037, 14.467], [6.225, 4.944, 14.606], [2.07, 4.945, 14.607], [-0.006, 1.013, 16.371], [4.148, 1.012, 16.372], [-0.006, 8.919, 16.401], [4.147, 8.919, 16.402], [2.072, 10.874, 16.428], [6.225, 10.875, 16.427], [4.15, 4.934, 16.463], [-0.006, 4.935, 16.462], [2.072, 2.963, 16.486], [6.226, 2.964, 16.488], [2.07, 6.942, 16.499], [6.224, 6.942, 16.501], [6.225, 8.915, 18.55], [6.227, 4.947, 18.573], [6.224, 1.001, 18.537], [2.069, 8.915, 18.548], [2.072, 4.951, 18.568], [2.07, 1.004, 18.536], [4.149, 6.936, 18.547], [4.149, 2.964, 18.548], [4.147, 10.881, 18.509], [-0.007, 6.937, 18.547], [-0.006, 2.962, 18.547], [-0.006, 10.884, 18.509], [4.15, 8.916, 20.616], [4.151, 4.95, 20.63], [4.145, 0.988, 20.624], [-0.005, 8.918, 20.616], [-0.005, 4.952, 20.629], [-0.006, 0.989, 20.631], [6.228, 6.931, 20.633], [6.229, 2.964, 20.632], [6.226, 10.877, 20.619], [2.073, 6.934, 20.627], [2.07, 2.971, 20.627], [2.068, 10.876, 20.62], [6.228, 8.9, 22.7], [6.228, 4.953, 22.707], [6.225, 0.99, 22.712], [2.07, 8.894, 22.703], [2.074, 4.951, 22.704], [2.067, 0.996, 22.711], [4.15, 6.935, 22.704], [4.147, 2.967, 22.696], [4.142, 10.864, 22.714], [-0.004, 6.939, 22.702], [-0.003, 2.973, 22.711], [-0.001, 10.858, 22.726]]}}], "notes_on_the_results": {"notes": ["in cell 1 the two interfaces together are rich in the semiconductor's anions, as the search could choose among a face's endings and add atoms; a real contact with fewer to draw on could have another barrier", "at electron barriers under 0.17 eV the Fermi level is inside r²SCAN's own conduction band, whose electrons may hold the barrier up", "the search could add or remove atoms at the chemical potentials given, as if from a reservoir, and the interface energy includes what that gained; had the two crystals been their only source, with pure elements left over or the alloy's proportions shifted, the same cells would give 0.98 J/m², or less if those elements reacted in turn", "the calculated gap is 0.2 to 0.4 eV narrower than the measured one"]}, "run_times": ["structure search with the learned potential PET-MAD, 3 runs (77 to 180 atoms): 441 to 1,145 s each on 16 vCPUs (AMD EPYC).", "r²SCAN relaxation in our DFT code, 2 runs (77 to 124 atoms): 81 to 175 s each on 16 vCPUs (AMD EPYC).", "r²SCAN single point in our DFT code (77 atoms): 280 s on 16 vCPUs (AMD EPYC).", "r²SCAN single point in our DFT code (124 atoms): 309 s on 16 vCPUs (AMD EPYC).", "r²SCAN relaxation in our DFT code (180 atoms): 148 s on 60 vCPUs (AMD EPYC).", "r²SCAN single point in our DFT code (180 atoms): 207 s on 60 vCPUs (AMD EPYC)."]}